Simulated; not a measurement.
{"material": "amorphous Hf₆₀Y₄₀ oxide", "family": "amorphous high-κ oxides", "design": {"base": "Hf", "second": "Y", "second_percent": 40, "third": null, "third_percent": 0, "fourth": null, "fourth_percent": 0, "nitrogen": 0}, "nominal_atomic_percent": {"Hf": 21.43, "O": 64.29, "Y": 14.29}, "method": "The learned potential PET-MAD-S 1.6 cooled 6 melts of about 98 atoms (starting temperature 4200 to 4500 K) at 93 to 890 K/ps, with its pressure corrected to DFT's, to 45% of their starting temperature, and then to 300 K in a few ps. r²SCAN+rVV10 then relaxed each glass's atoms and volume at 0 K. Springs kept the hot anions from pairing. So fast a quench leaves more disorder than a real glass has, and the composition may really crystallise or unmix. VASP then calculated the cells in r²SCAN+rVV10 at one k-point, without spin. A cell counts as relaxed if no force is over 0.15 eV/Å. A learned potential proposes how the ions follow a strain or a field, and directions in which it slides are pinned. That can leave one cell's modulus a fifth too high. The moduli are Voigt's averages, an upper bound. Neighbours are counted within 1.32 times the cation's usual distance to its three nearest anions, and their means are over the cations. The mean bond length averages each kind of bond's median. The formation energy is from the elements' crystals and molecules, whose runs had their own cutoff and k-meshes, with no correction. The electrons' responses are plain r²SCAN's. The spectrum is of independent electrons on a finer mesh, with the empty bands raised by HSE06's shift. Tauc's line is fitted where α is 30,000 to 200,000 per cm, and no gap is given where it ends well below the cells' lowest transitions. The index is at 633 nm, from ε∞ in a finite field, with that spectrum's dispersion.", "check_against_measurements": {"summary": "Against measurements on dense films and bulk glasses of oxides and oxynitrides, this method's mean error, and its root-mean-square error in a change, were: density 1% low and 5% (45 cases); Young's modulus 18% low and 21% (29 cases); index 1% high and 3% (34 cases); dielectric constant κ 3% low and 37% (76 cases); Tauc gap 13% low and 23% (31 cases, and 1 with no value). Over amorphous materials of all sorts, they were 1% high and 2% for 50 bond lengths, and 1% high and 13% for 53 coordination numbers. No formation energy or thermal conductivity was compared.", "properties": {"density": {"bar": "met", "least_change_taken_as_resolved": "12%"}, "Young's modulus": {"bar": "missed, with an error in a change of 21% (23% among films), against a bar of 11% and 64% for predicting no change", "least_change_taken_as_resolved": "26%"}, "refractive index": {"bar": "missed, with an error in a change of 4.1% among films, against a bar of 3.5% and 19% for predicting no change", "least_change_taken_as_resolved": "7%"}, "dielectric constant κ": {"bar": "missed, with an error in a change of 37% (45% among films), against a bar of 15% and 90% for predicting no change", "least_change_taken_as_resolved": "57%"}, "Tauc gap": {"bar": "missed, with an error in a change of 23%, against a bar of 9% and 39% for predicting no change", "least_change_taken_as_resolved": "26%"}, "mean bond length": {"bar": "missed, with an error in a change of 2.7% among films, against a bar of 2% and 22% for predicting no change", "least_change_taken_as_resolved": "4%"}, "mean coordination number": {"bar": "missed, with an error in a change of 13% (15% among films), against a bar of 10% and 69% for predicting no change", "least_change_taken_as_resolved": "17%"}}}, "density_g_per_cm3": {"mean": 7.819, "standard_error": 0.082, "cells": 6}, "youngs_modulus_gpa": {"mean": 124.721, "standard_error": 7.215, "cells": 4}, "refractive_index": {"mean": 2.041, "standard_error": 0.012, "cells": 4}, "static_dielectric_constant": {"mean": 20.498, "standard_error": 1.02, "cells": 4}, "tauc_gap_ev": {"mean": 5.497, "standard_error": 0.081, "cells": 4}, "mean_coordination": {"mean": 6.367, "standard_error": 0.071, "cells": 6}, "mean_bond_length_angstrom": {"mean": 2.185, "standard_error": 0.004, "cells": 6}, "formation_energy_ev_per_atom": {"mean": -3.795, "standard_error": 0.008, "cells": 6}, "reuss_lower_bound_on_youngs_modulus_gpa": 107.373, "neighbours": {"Hf": {"O": {"number": 6.151, "median_distance_angstrom": 2.093}}, "O": {"Hf": {"number": 2.05, "median_distance_angstrom": 2.093}, "Y": {"number": 1.487, "median_distance_angstrom": 2.312}}, "Y": {"O": {"number": 6.69, "median_distance_angstrom": 2.312}}}, "spectrum": {"note": "Near and below the gap it includes the defect states that so fast a quench leaves.", "photon_energy_ev": [4.5, 5.0, 5.5, 6.0, 6.5, 7.0, 7.5, 8.0, 8.5], "epsilon_2": [0.0, 0.0, 0.028, 0.318, 1.124, 2.561, 3.982, 4.899, 5.305]}, "notes_on_the_results": {"remarks": ["3 of the 6 melts showed Bragg peaks at first, and ended amorphous only when cooled again, faster.", "Cell 4 gave no elastic constants. They came out unstable, which this method's noise can cause.", "Cell 6 gave no elastic constants. They came out unstable, which this method's noise can cause.", "HSE06's highest filled and lowest empty levels at Γ, which may be a defect's, lie 5.23, 5.63, 5.25, 5.53 eV apart in the cells. It puts the six levels on each side of the gap 1.08 eV further apart, on average, than r²SCAN does.", "Tauc's line is fitted to the cells' mean r²SCAN spectrum of independent electrons, raised by that much, where α is 30,000 to 200,000 cm⁻¹. α first reaches 10,000 cm⁻¹ at 5.70 eV and 100,000 cm⁻¹ at 6.35 eV.", "The cells' own indices are 2.063, 2.053, 2.038, 2.008, and those cells' mean density is 7.744 g/cm³."]}, "run_times": ["melt and quench on the learned potential PET-MAD-S 1.6 (with VASP's single points, to correct its pressure), 6 runs (98 atoms): 9,287 to 13,028 s each on 4 vCPUs (AMD EPYC).", "r²SCAN+rVV10 relaxation in VASP, 6 runs (98 atoms): 363 to 1,886 s each on 16 vCPUs (AMD EPYC).", "r²SCAN response to a field in VASP, 4 runs (98 atoms): 1,903 to 3,560 s each on 16 vCPUs (AMD EPYC).", "r²SCAN+rVV10 force constants in VASP, 4 runs (98 atoms): 875 to 1,167 s each on 16 vCPUs (AMD EPYC).", "r²SCAN+rVV10 elastic constants in VASP, 4 runs (98 atoms): 1,162 to 1,519 s each on 16 vCPUs (AMD EPYC).", "HSE06 levels in VASP, 4 runs (98 atoms): 261 to 388 s each on 16 vCPUs (AMD EPYC).", "r²SCAN optical spectrum in VASP, 4 runs (98 atoms): 696 to 901 s each on 16 vCPUs (AMD EPYC, Intel Xeon).", "r²SCAN+rVV10 elastic constants in VASP, with no result, 2 runs: 1,074 to 1,345 s each on 16 vCPUs (AMD EPYC)."]}